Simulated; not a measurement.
{"formula": "C28H16Cu2FeN12", "space_group": "P-1", "property": "Mössbauer parameters", "of": {"nucleus": "57Fe"}, "method": {"name": "r²SCAN+rVV10", "program": "dft", "known_error": "In our tests its isomer shifts missed 37 measured ones by 0.07 mm/s on average, and its splittings were typically a quarter off, but far more in FeSi, FeP and FeSe and where d orbitals are nearly degenerate."}, "notes": ["The parameters are for atoms at rest. Velocities are for the γ ray of 14.41 keV. The splitting has the sign of eQVzz, for the excited level's tabulated quadrupole moment Q of +160 mb (Stone, IAEA, INDC(NDS)-0833, 2021).", "The isomer shift is against α-iron, at room temperature, from the density at the nucleus by a straight line that is fitted to the measured shifts of 37 sites.", "Where the asymmetry is near 1, the signs and Vzz's axis say little.", "The remaining notes are on the crystal's structure and ground state.", "The gap in r²SCAN+rVV10 is typically 20 to 30% too narrow, by our tests."], "structure": {"cell": {"a": 6.69, "b": 7.605, "c": 13.37, "alpha": 75.41, "beta": 84.65, "gamma": 80.38}, "sites": [["Fe", "1a", 0, 0, 0], ["Cu", "2i", 0.4348, 0.398, 0.082], ["C", "2i", 0.0087, 0.8386, 0.2177], ["C", "2i", 0.0361, 0.6034, 0.7638], ["C", "2i", 0.0604, 0.2433, 0.6825], ["C", "2i", 0.0617, 0.7098, 0.6646], ["C", "2i", 0.0892, 0.6588, 0.3881], ["C", "2i", 0.1902, 0.5702, 0.8314], ["C", "2i", 0.2449, 0.7796, 0.6368], ["C", "2i", 0.2688, 0.242, 0.6592], ["C", "2i", 0.2742, 0.8943, 0.5364], ["C", "2i", 0.275, 0.2205, 0.0748], ["C", "2i", 0.3149, 0.651, 0.0364], ["C", "2i", 0.3172, 0.0879, 0.8375], ["C", "2i", 0.3939, 0.7401, 0.7091], ["C", "2i", 0.3969, 0.1599, 0.7389], ["N", "2i", 0.1166, 0.0879, 0.8591], ["N", "2i", 0.1721, 0.1294, 0.0511], ["N", "2i", 0.1988, 0.7872, 0.0223], ["N", "2i", 0.2175, 0.5731, 0.4399], ["N", "2i", 0.2918, 0.9892, 0.4547], ["N", "2i", 0.3662, 0.6381, 0.8052], ["H", "2i", 0.0557, 0.259, 0.3902], ["H", "2i", 0.1034, 0.4526, 0.2094], ["H", "2i", 0.1686, 0.8395, 0.1974], ["H", "2i", 0.1736, 0.4882, 0.9099], ["H", "2i", 0.3256, 0.3065, 0.5825], ["H", "2i", 0.4137, 0.0283, 0.9017], ["H", "2i", 0.4405, 0.8478, 0.2754], ["H", "2i", 0.4641, 0.2055, 0.3108]], "relaxed_in": "r²SCAN+rVV10", "starting_structure": "a measured one from the Crystallography Open Database"}, "values": {"sites": {"Fe": {"isomer_shift_mm_per_s": 0.26, "quadrupole_splitting_mm_per_s": 0.57, "Vzz_1e21_V_per_m2": 3.06, "asymmetry": 0.87, "Vzz_axis": "towards a neighbouring N"}}}, "ground_state": {"method": "r²SCAN+rVV10", "program": "dft", "energy_above_hull_meV_per_atom": 283, "magnetic_order": "none"}, "notes_on_the_results": {"notes": ["By Löwdin's projections, Fe's d orbitals hold 6.59 electrons, and dxy + dx²−y² − (dxz + dyz)/2 − dz² is +0.03, with z along the axis of Vzz. These counts move charge from anions to cations, so they compare only between sites with like neighbours, and to about 0.03 electron. A positive imbalance makes Vzz more positive, but uneven p orbitals, which aren't counted, often outweigh it.", "The remaining notes are on the crystal's structure and ground state.", "Its volume ends 6% smaller than in the measured structure from which it began. The calculation leaves out thermal and zero-point expansion."]}, "run_times": {"this_property": ["r²SCAN+rVV10 single point with electric field gradients (59 atoms, 80 k-points): 44 s on 16 vCPUs (AMD EPYC).", "r²SCAN+rVV10 single point (59 atoms, 80 k-points): 64 s on 16 vCPUs (AMD EPYC).", "Together these used 29 vCPU-minutes."]}}